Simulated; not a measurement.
{"formula": "CuAsSe2", "space_group": "Pna2_1", "property": "effective masses", "method": {"name": "r²SCAN without spin–orbit coupling or phonons, as the bare bands' conductivity masses, averaged over each edge's carriers at 300 K", "program": "The DFT code and BoltzTraP2 26.3.1"}, "notes": ["A carrier's mass is the harmonic mean over directions.", "The distance to the next band is the least at one k-point, among the states within 0.1 eV of the edge.", "Coordinates of k are in the reciprocal axes of the conventional cell.", "The remaining notes are on the crystal's structure and ground state.", "r²SCAN puts Cu's and Ag's filled d levels too high, so such a compound's gap is typically 0.6 to 1.1 eV too narrow, and can close."], "caution": "Some of these results are doubtful; see the notes after them.", "structure": {"cell": {"a": 7.558, "b": 8.042, "c": 6.253}, "sites": [["Cu", "4a", 0.0472, 0.1302, 0], ["As", "4a", 0.1468, 0.6117, 0.0071], ["Se", "4a", 0.0299, 0.1482, 0.3808], ["Se", "4a", 0.1538, 0.6635, 0.3793]], "relaxed_in": "r²SCAN", "starting_structure": "a calculated one from the Alexandria database"}, "values": {"electron_mass_mₑ": 0.72, "electron_masses_by_direction_mₑ": {"along c": 0.67, "along b": 0.73, "along a": 0.77}, "electron_density_of_states_mass_mₑ": 0.92, "effective_density_of_conduction_states_at_300_K_per_cm3": 2.2e+19, "conduction_bottom_at": "near k = (0.07, 0, 0)", "distance_to_the_next_conduction_band_eV": 0.74, "hole_mass_mₑ": 0.99, "hole_masses_by_direction_mₑ": {"along a": 0.72, "along b": 1.2, "along c": 1.2}, "hole_density_of_states_mass_mₑ": 1.8, "effective_density_of_valence_states_at_300_K_per_cm3": 5.9e+19, "valence_top_at": "near k = (0, 0.2, 0)", "distance_to_the_next_valence_band_eV": 0.0}, "ground_state": {"method": "r²SCAN", "program": "dft", "energy_above_hull_meV_per_atom": 79, "magnetic_order": "none"}, "notes_on_the_results": {"notes": ["The gap of these bands, 0.24 eV, is well under HSE06's with spin–orbit coupling, 0.57, so their edges may be other states than the real ones, or have other shapes.", "The remaining notes are on the crystal's structure and ground state.", "Another structure of this formula, one built by analogy with a form of CuSbSe₂, in space group Pnma, lies 49 meV per atom below the crystal."], "on_the_method": {"known_error": "These bands' gap is far from HSE06's, which our tests don't cover, and a light band's mass can then be off by a factor of two or more."}}, "run_times": {"this_property": ["r²SCAN single point with band energies, 6 runs (16 atoms, 72 k-points): from 17 s (bands at 39 k-points) to 88 s (bands at 320 k-points) on 16 vCPUs (AMD EPYC), summing to 6.1 min.", "r²SCAN single point with band energies (16 atoms, 72 k-points, bands at 1 k-point): 33 s on 4 vCPUs (Intel Xeon).", "BoltzTraP2, band interpolation and Boltzmann transport (16 atoms, 6 bands, 696 irreducible k-points): 16 s on 4 vCPUs (Intel Xeon).", "Together these used 1.7 vCPU-hours."]}}